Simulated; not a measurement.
{"film": "amorphous Ga–Zn oxide (Ga:Zn = 2:1)", "defect": "an oxygen vacancy", "series": "Oxygen vacancies in amorphous Ga–Zn oxide (Ga:Zn = 2:1), from site to site", "method": "Plane-wave PAW DFT in our DFT code, at the one k-point (¼, ¼, ¼) and at the film's own fixed lattice. r²SCAN found the structures, with the middle of a smooth cutoff at 330 eV in the searches and then at 540 eV. HSE06, DD-PBE0 and HISS are single points at those structures, at 510 eV. DD-PBE0 has 1/ε∞ = 0.313 of exact exchange, by the film's calculated ε∞, and HISS is a double range-separated hybrid. An even number of electrons was relaxed without spin, and then tested for a lower magnetic state in r²SCAN, but in the hybrids only at saddles with a narrow gap. \"HSE06, relaxed\" is no single point, but has each structure converged again in HSE06. At each charge DFT relaxed starting structures about the site, and for a full shell that stayed there a learned potential proposed more. The lowest form at the site was taken, which needn't be the lowest in the cell. Where hops were searched, it then settled, step by step, into any lower minimum that it reaches with its electrons kept, either over less than 0.2 eV or, if that minimum is no hop away, by a way no higher than its lowest hop. Values are for the settled form unless they say otherwise. A vacancy lies at that O site of the perfect film which is left over when all O are matched to those by the least movement, so it can move while trapped electrons stay on some of the same metals. An ionised one often settles at another site, and its main level then includes that move. Annealing, which wasn't done, would let an ionised one find lower sites and the glass close up further about it, and so raise its levels. A formation energy has the Fermi level at the conduction edge, counts O from ½O₂ and H from ½H₂ at rest, and has Kumagai and Oba's correction for a charge's images. A level (q/q′) is the Fermi level at which those charges tie. Levels are counted from the same method's conduction edge in the perfect cell, with its atoms at rest, so a negative one is in the gap and a positive one in the band. That edge is at Γ, from a 2×2×2 mesh. Electrons that spread over more than a quarter of the atoms are the band's, and give no value. Atoms' shares and charges, lengths and harmonic wavenumbers are r²SCAN's. A free energy adds the ideal gas and three modes for each atom that comes or goes, and no other change in the film's vibrations or edges. To see whether the glass itself had relaxed, each full shell's form was undone, with any missing O put back in the best of up to 25 holes. A form one hop away wasn't, and may include such a gain. It's the end of one of the lowest few hops, and others may end lower. In, Ga and Zn count as bonded to O within 2.65, 2.35 and 2.5 Å, and to H within 2.45, 2.2 and 2.25. A bond to O is broken or made if it passes that by 0.15 Å on both sides. Coordinates are in Å from the O, the vacant site, the H or the middle of two H.", "film's_making": "The film is modelled by 8 cubic, periodic and stoichiometric cells of 168 atoms, with no surface and no hydrogen of their own. A learned potential cooled each from a melt, at 10 K/ps from 1,900 to 700 K, at no pressure. r²SCAN relaxed the cells to zero pressure, though a cube keeps a shear stress of about 1 GPa, and aged them: it put a vacancy (neutral, and +2) or a proton at each O, or a hydride beside each metal atom, relaxed, undid that and relaxed again, and kept any form that was over 0.04 eV lower with no O–O or metal–metal bond. A wider search can still find lower ones. A sputtered or ALD film isn't made so, and its structure may differ.", "known_errors": "At 34 sites r²SCAN's search was repeated with twice the effort and another seed. Of their 60 forms, 49 kept their energy within 0.05 eV. Seven came out lower, by up to 0.4 eV (about 30% of r²SCAN's gap), and four higher, by up to 0.75. Forms in five compositions were relaxed again in cells eight times as large, in r²SCAN at the lower cutoff and with no new search. Some bare vacancies then gave their electrons to the band, and fell by 0.4 to 1.5 eV (30% of r²SCAN's gap or more), so the small cell can hold forms that a film wouldn't. They were all three neutral ones whose filled level lay within 0.3 eV of the conduction edge, three of 13 from there to 0.7, and seven of nine at +1 within 0.6, but none of 13 deeper forms. With electrons kept at the defect, 39 levels moved by 0.05 eV (root mean square; 4% of that gap), and 81 formation energies by 0.06, but 20 others, in which more than five atoms move over 0.5 Å, by 0.18 (15%). At the same structures, 16 r²SCAN levels differed in VASP by 0.04 eV, and 40 formation energies by 0.07 (root mean squares; 3 and 5% of the gap). From each method's conduction edge, 29 levels lay on average 0.57 eV higher in r²SCAN than in the RPA with G₀W₀'s edge, and 0.40 higher in HSE06 (19 and 14% of G₀W₀'s gap). DD-PBE0's and HISS's differed from the RPA's by 2 and 5% of it (root mean squares), though their gaps are 17% wider. Where the ionised vacancy barely stays at its site, how far it settles depends on the search. ", "lab_check": "We found no measured thermodynamic level or formation energy of this defect in an amorphous film, so those and their trends with composition are unchecked. In crystalline ZnO, each method makes the vacancy deep, with no stable +1 charge, as is observed. Its filled level's depth there was 32% (1.0 eV) less than its absorption peak's energy in HSE06, which misses our bar of 0.8 eV, and 9 to 11% less in DD-PBE0 and HISS. With no bar set, 53 neutral vacancies' filled levels in amorphous InGaZnO₄ were compared with the mean optical depths of states in two sorts of transistor, which were put down to vacancies only by comparison with DFT. On average HSE06's were 17 and 31% too shallow, DD-PBE0's 36 and 13% too deep, and HISS's within 15%. HSE06's gap of amorphous InGaZnO₄ is 21% under measured ones, and DD-PBE0's and HISS's are 8 to 9% over.", "cell": {"atoms": "Ga48 Zn24 O96", "side_Å": 12.77, "film's_density_g/cm³": 5.08}, "site": "cell 2, site 156 (Ga3), an O that was chosen at random, apart from its cell's others", "that_O_in_the_perfect_film": {"its_metals_(and_how_many_O_each_has)": "Ga at 1.86 Å (4 O), Ga at 1.92 Å (5 O), Ga at 2.02 Å (5 O)", "Bader_charge_e": -1.31, "electron's_potential_energy_over_the_mean_at_O_eV": 0.11, "atoms_within_3.5_Å_xyz": "O 0.00 0.00 0.00; Ga 0.93 -0.51 1.54; Ga -1.83 -0.54 -0.23; Ga 0.78 -1.26 -1.38; O -0.92 -2.11 -0.99; O 2.51 -0.49 -0.91; O -0.48 -1.04 2.60; Zn 0.17 2.98 0.00; O -2.48 0.32 -1.75; O -2.82 0.52 1.06; O 1.37 2.34 -1.53; O 2.10 -1.88 1.39; O 1.91 0.86 2.37; O -0.60 2.45 1.96; O 0.82 -0.47 -3.07; Ga 2.82 1.17 -1.53; O -1.74 2.97 -0.54"}, "cell's_gap_eV": {"r²SCAN": 1.55, "HSE06": 2.74, "DD-PBE0": 4.08, "HISS": 3.7, "HSE06, relaxed": 2.79}, "calculated_static_permittivity_in_the_correction": 10.4, "charges": [{"charge": "+2", "starting_structures": "29, of which 1 went to another place or bonding", "film's_change": {"furthest_move": "O by 1.12 Å", "move_over_0.5_Å": "1 O, 1 Zn and 1 Ga", "bonds_broken": "1 Zn–O", "bonds_made": "2 Ga–O"}, "atoms_within_3.5_Å_xyz": "O 1.56 -0.15 -0.44; Ga 1.32 -0.53 1.42; O -0.87 -1.89 -0.74; Ga 0.73 -1.42 -1.56; O -0.31 -0.91 2.23; Ga -2.31 -0.69 -0.33; O -0.41 2.16 1.71; O -2.88 0.50 1.00; O 1.23 2.44 -1.53; Zn 0.12 3.13 -0.01; Ga 2.58 1.19 -1.34; O -2.55 0.30 -1.84; O 0.79 -0.53 -3.14; O 2.10 0.86 2.38; O 2.42 -1.95 1.46; Ga -2.09 1.73 2.19", "formation_energy_eV": {"r²SCAN": 4.09, "HSE06": 4.48, "DD-PBE0": 5.68, "HISS": 5.55, "HSE06, relaxed": 4.53}, "of_which_the_images'_correction_in_r²SCAN_eV": 0.56}, {"charge": "+1", "starting_structures": "4, of which 4 gave electrons to the conduction band", "no_form": "r²SCAN found none here, and the hybrids weren't tried."}, {"charge": "0", "starting_structures": "34, of which 7 gave electrons to the conduction band", "trapped_electrons": {"of_the_highest_filled_level": "Ga with 3 O has 23% (and gains 0.73 e), Ga with 3 O has 16% (and gains 0.46 e)", "closest_of_those_metals": "Ga–Ga at 2.64 Å, against 3.27 in the perfect film"}, "film's_change": {"furthest_move": "Ga by 0.62 Å", "move_over_0.5_Å": "1 Ga", "bonds_broken": "1 Ga–O"}, "atoms_within_3.5_Å_xyz": "Ga -1.41 -0.09 -0.13; Ga 0.75 -0.43 1.36; O -0.74 -1.94 -0.78; Ga 0.87 -1.46 -1.57; O 2.18 -0.36 -0.75; O -0.50 -1.08 2.62; O -2.29 0.41 -1.72; O 1.96 -1.84 1.36; O 1.79 0.88 2.31; O -2.80 0.56 1.11; O 1.29 2.40 -1.55; Zn 0.14 3.18 -0.02; O 0.84 -0.53 -3.15; Ga 2.71 1.20 -1.52; O -0.74 2.67 2.08", "trapped_electrons'_Kohn–Sham_level_eV": {"r²SCAN": -1.35, "HSE06": -2.08, "DD-PBE0": -3.26, "HISS": -2.7, "HSE06, relaxed": -2.11}, "formation_energy_eV": {"r²SCAN": 4.27, "HSE06": 4.09, "DD-PBE0": 4.22, "HISS": 4.5, "HSE06, relaxed": 4.08}}], "level_(+2/0)_from_the_conduction_edge_eV": {"r²SCAN": 0.09, "HSE06": -0.2, "DD-PBE0": -0.73, "HISS": -0.52, "HSE06, relaxed": -0.22}, "stable_charge_at_the_conduction_edge,_before_any_hop": {"r²SCAN": "+2", "HSE06": "0", "DD-PBE0": "0", "HISS": "0", "HSE06, relaxed": "0"}, "those_methods_agree_on_it": false, "note_on_the_runs": "A run of rough relaxations has up to four, with the time of all and the steps of the longest.", "run_times": ["rough r²SCAN relaxations of a search, in our DFT code, 24 runs (167 to 168 atoms): 57 to 890 s each on 4 vCPUs (AMD EPYC, Intel Xeon).", "relaxations with a learned potential, and not DFT, 2 runs (167 atoms): 6 s each on one shared H100.", "r²SCAN relaxation and single point, in our DFT code, 3 runs (167 to 168 atoms): 152 to 1,060 s each on 8 vCPUs (AMD EPYC, Intel Xeon).", "single points in HSE06, DD-PBE0, HISS, with the search for lower states, in our DFT code, 2 runs (167 atoms): 40 to 41 s each on one H100.", "HSE06 relaxation and single point, in our DFT code, 2 runs (167 atoms): 22 to 26 s each on one H100.", "the molecule O₂ in each method, in our DFT code (2 atoms): 43 s on one H200.", "r²SCAN force constants by finite differences, in our DFT code (168 atoms): 546 s on 8 vCPUs (Intel Xeon).", "single points in HSE06, DD-PBE0, HISS, with the search for lower states, in our DFT code (168 atoms): 1,977 s on 16 vCPUs (Intel Xeon).", "HSE06 relaxation and single point, in our DFT code (168 atoms): 327 s on 16 vCPUs (AMD EPYC).", "single points in r²SCAN, HSE06, DD-PBE0, HISS, with the search for lower states, in our DFT code (168 atoms): 2,506 s on 32 vCPUs (AMD EPYC).", "single points in HSE06, with the search for lower states, in our DFT code (168 atoms): 42 s on one H100."]}